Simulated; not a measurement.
{"formula": "CsPbI3", "space_group": "Pnma", "property": "the band gap in LAK, TASK, mTASK or HLE17, semilocal stand-ins for a hybrid", "method": {"name": "a meta-GGA made for gaps, starting from the crystal as relaxed in r²SCAN+rVV10", "program": "VASP 6.6.1", "settings": {"functional": "TASK"}, "run_in": "TASK", "in_general": "Each meta-GGA is self-consistent on the ground state's structure and magnetic order, without spin–orbit coupling. Against measured gaps, our mean signed errors for s–p semiconductors and for insulators over 4.5 eV were: TASK +0.1 and −0.5 eV, mTASK +0.4 and +0.5, LAK −0.2 and −2.4, HLE17 −0.3 and −1.7, and r²SCAN −0.6 and −2.5. All were low for oxides with empty d shells, and TASK averaged −0.7 in oxides and fluorides. VASP gives the levels, and our own scripts find the band edges. Any check in GPAW calls Libxc through a wrapper of our own for LAK and HLE17, and makes some of its PAW files afresh.", "caveats": ["With Tl, Pb or Bi, TASK's gaps lay 0.9 eV over the measured ones on average in our 15 tests, partly for want of spin–orbit coupling.", "Two forms have this group. This is the black perovskite, and the yellow form is calculated apart."]}, "notes": ["With Tl, Pb or Bi, TASK's gaps lay 0.9 eV over the measured ones on average in our 15 tests, partly for want of spin–orbit coupling."], "structure": {"cell": {"a": 9.057, "b": 12.462, "c": 8.275}, "sites": [["Cs", "4c", 0.09, 0.25, 0.4608], ["Pb", "4a", 0, 0, 0], ["I", "4c", 0.4975, 0.25, 0.5826], ["I", "8d", 0.1898, 0.5392, 0.6788]], "relaxed_in": "r²SCAN+rVV10", "starting_structure": "a measured one from the Crystallography Open Database"}, "values": {"band_gap_in_TASK_in_eV": 2.83, "excess_of_the_least_direct_gap_over_the_band_gap_in_TASK_in_eV": 0}, "notes_on_the_results": {"notes": ["Band gap in TASK, by VASP, on the structure that r²SCAN+rVV10 gave: 2.83 eV, direct, at Γ.", "Band gap in r²SCAN+rVV10 itself, by our DFT code in the ground state: 2.06 eV, direct, at Γ."]}, "run_times": {"this_calculation": ["VASP, TASK ground state and band-edge search (20 atoms, 18 k-points): 19 min on 16 vCPUs (AMD EPYC)."]}}